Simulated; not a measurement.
{"formula": "SrCa2Ga2", "space_group": "C2/m", "property": "electric field gradients and quadrupole couplings", "method": {"name": "r²SCAN", "program": "dft", "known_error": "These runs use the DFT code's usual PAW data, as the ground state did."}, "notes": ["The gradients are for atoms at rest. Vzz is the tensor's principal value of largest size. A coupling is the size of eQVzz/h, for the isotope's tabulated quadrupole moment Q (Stone, IAEA, INDC(NDS)-0833, 2021).", "The gradients are those of the magnetic state, whose order, uneven filling of the orbitals or slight distortion can give a site a gradient or an asymmetry that the structure's symmetry forbids. Where it makes a site's atoms differ, the largest is given. An NQR line leaves out the hyperfine field of that order, which would split it."], "caution": "Some of these results are doubtful; see the notes after them.", "values": {"sites": {"Sr": {"Vzz_1e21_V_per_m2": 6.22, "asymmetry": 0.47, "isotope": "87Sr", "quadrupole_coupling_size_MHz": 45.9, "highest_NQR_line_MHz": 7.51}, "Ca": {"Vzz_1e21_V_per_m2": 3.51, "asymmetry": 0.38, "isotope": "43Ca", "quadrupole_coupling_size_MHz": 3.46, "highest_NQR_line_MHz": 0.731}, "Ga": {"Vzz_1e21_V_per_m2": 4.22, "asymmetry": 0.56, "Vzz_axis": "at 71° to its shortest bond (to Ga)", "isotope": "69Ga", "quadrupole_coupling_size_MHz": 17.4, "highest_NQR_line_MHz": 9.17}}}, "structure": {"cell": {"a": 12.057, "b": 4.423, "c": 6.121, "beta": 100.63}, "sites": [["Sr", "2a", 0, 0, 0], ["Ca", "4i", 0.3429, 0, 0.4053], ["Ga", "4i", 0.2724, 0, 0.8918]], "relaxed_in": "r²SCAN", "starting_structure": "a calculated one from the Alexandria database"}, "ground_state": {"method": "r²SCAN", "program": "dft", "energy_above_hull_meV_per_atom": 68, "magnetic_order": "ferromagnetic", "kind_of_order_is_decided_in_this_method": false}, "notes_on_the_results": {"notes": ["At Sr and Ca, a coarser mesh of k-points may change the gradient by up to a quarter, or by 0.04 × 10²¹ V/m² where it is small.", "The remaining notes are on the crystal's structure and ground state.", "The magnetic order is undecided, since no order with opposed spins was tried. DFT often gives a metal weak moments that the real one lacks, so this one's may not be real."]}, "run_times": {"this_property": ["r²SCAN single point with electric field gradients (5 atoms, 2,640 k-points, spin-polarised): 46 s on 16 vCPUs (AMD EPYC).", "r²SCAN single point with electric field gradients on a coarser k-mesh as a check (5 atoms, 1,200 k-points, spin-polarised): 42 s on 16 vCPUs (Intel Xeon).", "Together these used 23 vCPU-minutes."]}}